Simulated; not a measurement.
{"formula": "BaYZn3CoO7", "space_group": "Cmc2_1", "property": "band gap and magnetic moments under pressure", "method": {"name": "r²SCAN+U (U = 2.3 eV on Co), from cells of slightly less and more volume with the shape and atoms relaxed, at 0 K", "program": "dft", "known_error": "In our tests of r²SCAN on nine mostly stiff crystals without moments, the gap's dE/d ln V was on average 1.0 eV from the measured one and its dE/dP 7 meV per GPa, though a soft crystal's error per GPa can be many times that, and those tests say nothing of a magnet's slopes."}, "notes": ["The remaining notes are on the crystal's structure and ground state.", "In our tests on oxides, the gap in r²SCAN with a U missed measured ones by 0.5 eV on average, and was about as often too wide as too narrow.", "r²SCAN+U can choose the wrong magnetic order, or give one to a crystal that really has none.", "With a U, an order of the d orbitals can distort a crystal far more than it really does."], "caution": "Some of these results are doubtful; see the notes after them.", "structure": {"cell": {"a": 6.314, "b": 11.074, "c": 10.251}, "sites": [["Ba", "4a", 0, 0.1833, 0], ["Y", "4a", 0, 0.1688, 0.3518], ["Zn", "4a", 0, 0.3297, 0.6714], ["Zn", "8b", 0.2416, 0.0819, 0.6696], ["Co", "4a", 0, 0.4991, 0.9223], ["O", "4a", 0, 0.0155, 0.2118], ["O", "4a", 0, 0.3429, 0.477], ["O", "4a", 0, 0.4997, 0.7357], ["O", "8b", 0.2305, 0.4073, 0.9769], ["O", "8b", 0.2455, 0.252, 0.224]], "relaxed_in": "r²SCAN+U (U = 2.3 eV on Co)", "starting_structure": "a calculated one from the Materials Project"}, "values": {"gap_slope_with_pressure_meV_per_GPa": null, "gap_slope_with_log_volume_eV": null, "least_direct_gap_slope_with_log_volume_eV": null, "log_moment_slope_with_log_volume": null, "hydrostatic_bulk_modulus_GPa": null}, "ground_state": {"method": "r²SCAN+U", "program": "dft", "energy_above_hull_meV_per_atom": 14, "band_gap_eV": 1.51, "magnetic_order": "antiferromagnetic"}, "notes_on_the_results": {"notes": ["Under pressure the structure rearranges, with atoms moving by up to 0.14 Å, so the numbers that follow may be far off, and don't count as results. With 2% less and more volume (steps of 0.02 in ln V), and the shape and atoms relaxed, in the same magnetic order, the pressure changes by +2.24 and −2.36 GPa, which is a bulk modulus of 115 GPa. Each 1% of volume changes a by 0.32%, b by 0.18% and c by 0.50%. The r²SCAN+U gap changes by −38 meV when squeezed and by +25 meV when stretched. Those make no single slope. The squeezed side alone gives a dE/d ln V of 1.91 eV and the stretched side 1.24, and neither counts as a result. The least direct gap changes by −41 meV when squeezed and by +25 meV when stretched. Those make no single slope. The squeezed side alone gives a dE/d ln V of 2.03 eV and the stretched side 1.27, and neither counts as a result. The integral of the spin density's size, which is 0.31 μB per atom, changes by −0.02% when squeezed and by +0.06% when stretched, so d ln m/d ln V is 0.02.", "Its elastic constants didn't settle whether the structure is mechanically stable, and these results are for it with its symmetry kept.", "The remaining notes are on the crystal's structure and ground state.", "The crystal's relaxation began in space group P6_3mc with 26 atoms in the primitive cell, and didn't keep that symmetry."]}, "run_times": {"this_property": ["r²SCAN+U relaxation in a fixed cell, 8 runs (52 atoms, 54 k-points, spin-polarised): from 1.7 min (4 steps) to 3.0 min (7 steps) on 16 vCPUs (AMD EPYC), summing to 19 min.", "r²SCAN+U single point with band energies, 3 runs (52 atoms, 54 k-points, spin-polarised): from 73 s (bands at 20 k-points) to 4.2 min (bands at 69 k-points) on 16 vCPUs (AMD EPYC), summing to 8.3 min.", "Together these used 7.3 vCPU-hours."]}}